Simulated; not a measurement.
{"formula": "MgMn2AsO4", "space_group": "C2/c", "property": "a calculation that gave no result", "of": {"calculation": "magnetocrystalline anisotropy", "settings": {"functional": "r2SCAN", "self-consistent": false}}, "method": {"name": "magnetocrystalline anisotropy, for the crystal as relaxed in r²SCAN+U (U = 1.7 eV on Mn)", "program": "dft"}, "notes": ["The remaining notes are on the crystal's structure and ground state.", "r²SCAN+U can choose the wrong magnetic order, or give one to a crystal that really has none."], "caution": "The crystal's structure or ground state is in some doubt; see the notes after the results.", "structure": {"cell": {"a": 8.346, "b": 8.669, "c": 6.262, "beta": 125.02}, "sites": [["Mg", "4c", 0.25, 0.25, 0], ["Mn", "4a", 0, 0, 0], ["Mn", "4d", 0.25, 0.25, 0.5], ["As", "4b", 0, 0.5, 0], ["O", "8f", 0.001, 0.2536, -0.0042], ["O", "8f", 0.2098, 0.0096, 0.9025]], "relaxed_in": "r²SCAN+U (U = 1.7 eV on Mn)", "starting_structure": "a calculated one from the Alexandria database"}, "ground_state": {"method": "r²SCAN+U", "program": "dft", "energy_above_hull_meV_per_atom": 378, "magnetic_order": "antiferromagnetic"}, "notes_on_the_results": {"notes": ["The anisotropy is not settled, since the spins' response to spin–orbit coupling comes out unstable. An unstable response may be the method's fault, or the calculated collinear order may be no minimum.", "The remaining notes are on the crystal's structure and ground state.", "The crystal comes out as a metal with its U, which suits insulators: a U favours moments, and an order of charges or orbitals that would open a gap can be missed."]}, "run_times": {"this_calculation": ["r²SCAN single point with force-theorem magnetic anisotropy, stopped by an error, 3 runs (16 atoms, 80 k-points, spin-polarised): 44 to 83 s each on 16 vCPUs (AMD EPYC), summing to 2.9 min."]}}